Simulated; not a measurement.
{"formula": "Bi4Mn6O19", "space_group": "I23", "property": "magnetic ground state among collinear orders", "method": {"name": "r²SCAN+U (U = 1.7 eV on Mn)", "program": "dft", "known_error": "On oxides and halides with a U in our tests, it told rightly whether a magnet has a net moment or is an antiferromagnet in 158 of 184, missed measured ordered moments by 0.3 μB on average, and gave an order to 10 of 11 that really have none. Its competing phases and elements may have used any of our builds. Put on one zero, their energies agreed within 0.13 meV per atom in nine of ten, but about one magnetic run in fifty ended in another state."}, "notes": ["The moments are spins alone, and a site's is that within a sphere whose radius is about 0.4 of its atom's shortest bond.", "A label such as O1 counts that element's sites, in the structure's order.", "The values with spin–orbit coupling rest on a further run, with no atom moved and the spins started along c. All the others leave it out.", "The polarisation is averaged over about 0.1 eV."], "caution": "Some of these results are doubtful; see the notes after them.", "values": {"magnetic_order": "ferromagnetic", "kind_of_order_is_decided_in_this_method": true, "net_moment_μB_per_formula_unit": 16.0, "magnetisation_T": 0.58, "site_moments_μB": {"Mn": 2.58, "O1": -0.21, "O2": -0.06, "O3": -0.1}, "spin_polarisation_at_fermi_level_percent": 100, "whole_band_gap_of_the_insulating_spin_eV": 2.41, "with_spin_orbit": {"sizes_of_spin_moments_μB": {"Mn": 2.57, "O": {"from": 0.06, "to": 0.21}}, "net_spin_moment_μB_per_formula_unit": 15.97}, "without_it_on_the_same_k_points": {"sizes_of_spin_moments_μB": {"Mn": 2.58, "O": {"from": 0.06, "to": 0.21}}, "net_spin_moment_μB_per_formula_unit": 16.0}, "list_of_orders": [{"order": "parallel spins", "energy_meV_per_magnetic_atom": 0}, {"order": "spins opposed in 2/3 of the Mn–Mn pairs at 2.76 Å, half at 3.25 Å and 2/3 at 5.89 Å", "energy_meV_per_magnetic_atom": 50}, {"order": "spins opposed in all of the Mn–Mn pairs at 2.76 Å, half at 3.25 Å and 1/3 at 5.89 Å", "energy_meV_per_magnetic_atom": 58}, {"order": "spins opposed in all of the Mn–Mn pairs at 2.76 Å, half at 3.25 Å and all at 5.89 Å", "energy_meV_per_magnetic_atom": 59}]}, "structure": {"cell": {"a": 8.655}, "sites": [["Bi", "8c", 0.1642, 0.1642, 0.1642], ["Mn", "12e", 0.1597, 0.5, 0], ["O", "2a", 0, 0, 0], ["O", "12d", 0.3513, 0, 0], ["O", "24f", 0.0317, 0.2862, 0.6732]], "relaxed_in": "r²SCAN+U (U = 1.7 eV on Mn)", "starting_structure": "a calculated one from the Alexandria database"}, "ground_state": {"method": "r²SCAN+U", "program": "dft", "energy_above_hull_meV_per_atom": 72}, "notes_on_the_results": {"notes": ["By their coarse meshes of k-points, the list's energies can be several meV off.", "This is the lowest state found from 16 collinear starts. The list's distances and energies, per Mn, are from rougher runs with fewer k-points, on the structure relaxed from parallel spins. With the two compared states relaxed and with the full k-points, the best other state lies 40 meV per Mn higher. The list leaves out further states, from +59 up.", "The electrons with a U may settle in several states, and this is the lowest that a search found in this cell.", "The ground state's Fermi level lies about 0.2 eV below a gap of about 1.9 eV, with 2 holes between them for every 29 atoms. It is a half-metal, with its gap in the minority spin.", "The crystal comes out as a metal with its U, which suits insulators: a U favours moments, and an order of charges or orbitals that would open a gap can be missed."]}}